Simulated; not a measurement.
{"formula": "Ag2MgCl6", "space_group": "P2_1/c", "property": "effective masses", "method": {"name": "r²SCAN+rVV10 without spin–orbit coupling or phonons, as the bare bands' conductivity masses, averaged over each edge's carriers at 300 K", "program": "The DFT code and BoltzTraP2 26.3.1", "known_error": "We have no test on magnets or on bands as narrow as its holes', whose masses depend strongly on the functional, and whose real carriers often hop as small polarons."}, "notes": ["A carrier's mass is the harmonic mean over directions.", "The distance to the next band is the least at one k-point, among the states within 0.1 eV of the edge.", "The moments are held in their order, which a real crystal may have lost at 300 K. Another order, even of nearly the same energy, can halve or double a heavy mass.", "The remaining notes are on the crystal's structure and ground state.", "r²SCAN+rVV10 can choose the wrong magnetic order, or give one to a crystal that really has none."], "caution": "Some of these results are doubtful; see the notes after them.", "structure": {"cell": {"a": 6.336, "b": 5.877, "c": 12.303, "beta": 115.27}, "sites": [["Ag", "4e", 0.3257, 0.0113, 0.8267], ["Mg", "2a", 0, 0, 0], ["Cl", "4e", 0.0285, 0.252, 0.3483], ["Cl", "4e", 0.2961, 0.7395, 0.4822], ["Cl", "4e", 0.35, 0.2267, 0.1725]], "relaxed_in": "r²SCAN+rVV10", "starting_structure": "a calculated one from the Alexandria database"}, "values": {"electron_mass_mₑ": 2.8, "electron_masses_by_direction_mₑ": {"at 18° from [10−1]": 1.8, "along b": 2.1, "at 20° from [101]": 24}, "electron_density_of_states_mass_mₑ": 6.2, "effective_density_of_conduction_states_at_300_K_per_cm3": 3.8e+20, "distance_to_the_next_conduction_band_of_its_spin_eV": 0.0, "hole_mass_mₑ": 4.3, "hole_masses_by_direction_mₑ": {"along b": 2.2, "at 11° from a": 5.5, "at 11° from the normal to the ab plane": 16}, "hole_density_of_states_mass_mₑ": 7.4, "effective_density_of_valence_states_at_300_K_per_cm3": 5e+20, "distance_to_the_next_valence_band_of_its_spin_eV": 0.0}, "ground_state": {"method": "r²SCAN+rVV10", "program": "dft", "energy_above_hull_meV_per_atom": 26, "magnetic_order": "antiferromagnetic"}, "notes_on_the_results": {"notes": ["The gap of these bands, 0.37 eV, is well under HSE06's, 1.38, so their edges may be other states than the real ones, or have other shapes.", "The magnetic cell is twice as large as the crystal's primitive cell. That folds the bands, so the next band can be the same one, brought from another wavevector.", "The remaining notes are on the crystal's structure and ground state.", "In r²SCAN+rVV10, a gap as narrow as this crystal's is often half the real one, or less."]}, "run_times": {"this_property": ["r²SCAN+rVV10 single point with band energies, 10 runs (36 atoms, 112 k-points, spin-polarised): from 52 s (bands at 25 k-points) to 7.7 min (bands at 160 k-points) on 16 vCPUs, summing to 33 min.", "BoltzTraP2, band interpolation and Boltzmann transport (36 atoms, 22 bands, 496 irreducible k-points): 18 s on 4 vCPUs (AMD EPYC).", "Together these used 8.9 vCPU-hours."]}}